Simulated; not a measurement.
{"formula": "RbPt(SO4)2", "space_group": "P-1", "property": "refractive index and optical absorption", "method": {"name": "r²SCAN by independent particles, moved to HSE06's gap, without excitons, local fields, phonons or spin–orbit coupling", "program": "dft", "known_error": "We have no test on magnets, and in our tests on 54 other crystals with direct gaps over 1.2 eV, it missed the refractive index measured below the gap by 3% on average."}, "notes": ["Spin–orbit coupling, which is left out, may change the gap and this spectrum.", "The onsets share the error of HSE06's gap. In our one test on a magnet of a 4d or 5d metal HSE06's gap was about 2 eV wider than the measured one, and in 44 magnetic insulators of 3d metals it missed by 0.7 eV on average.", "The remaining notes are on the crystal's structure and ground state.", "With spin–orbit coupling a gap in r²SCAN is usually too narrow, so it needn't be nearer the real one than the gap without.", "The magnetic orders were compared without spin–orbit coupling, which is strong on Pt, and can change which is lowest.", "r²SCAN can choose the wrong magnetic order, or give one to a crystal that really has none."], "caution": "Some of these results are doubtful; see the notes after them.", "structure": {"cell": {"a": 4.185, "b": 5.059, "c": 8.877, "alpha": 78.02, "beta": 89.15, "gamma": 75.52}, "sites": [["Rb", "1a", 0, 0, 0], ["Pt", "1g", 0, 0.5, 0.5], ["S", "2i", 0.4572, 0.6153, 0.7372], ["O", "2i", 0.2111, 0.7301, 0.5975], ["O", "2i", 0.2428, 0.5903, 0.3142], ["O", "2i", 0.3224, 0.4496, 0.8617], ["O", "2i", 0.4498, 0.1474, 0.2295]], "relaxed_in": "r²SCAN", "starting_structure": "a calculated one from the Alexandria database"}, "values": {"refractive_index_at_long_wavelengths": 1.94, "electronic_permittivity": 3.8, "refractive_index_at_589_nm": 2.31, "refractive_index_at_589_nm_by_polarisation": {"at 27° from a": 2.53, "at 28° from b": 1.89, "at 13° from c": 2.47}, "birefringence_at_long_wavelengths": 0.453, "birefringence_at_589_nm": 0.635, "abbe_number": null, "onset_of_direct_absorption_at_1_per_μm_eV": 1.81, "onset_above_band_gap_eV": 0.09, "onset_of_direct_absorption_at_10_per_μm_eV": 2.06, "direct_absorption_at_589_nm_per_μm": 18, "efficiency_of_an_ideal_solar_cell_0.5_μm_thick_by_direct_absorption_percent": 25.1}, "ground_state": {"method": "r²SCAN", "program": "dft", "energy_above_hull_meV_per_atom": 7, "magnetic_order": "antiferromagnetic"}, "notes_on_the_results": {"notes": ["Every transition is moved up by 1.16 eV, which makes the least direct gap 1.81 eV, as in HSE06. The band gap in HSE06 is 1.71 eV, and without phonons nothing is absorbed between the two.", "The transition across r²SCAN's least direct gap is forbidden or nearly so: its Kane energy 2|p|²/m is under 0.01 eV. No transition at that point up to 3.0 eV higher has a mean Kane energy of 1 eV.", "Some polarisation reaches 1 per μm at 1.81 eV, and at 2.65 eV all of them do, a spread of 0.84 eV. The first polarisation lies at 3° from a and the last at 39° from b, 70° apart.", "Up to 9 eV, the mean ε₂, smoothed by 0.1 eV, has 7 peaks, of which the lowest in energy and the most prominent are 2.6 at 2.1 eV, 3.5 at 2.6 eV, 3.3 at 5.9 eV and 2.1 at 7.4 eV.", "Light of 589 nm lies above the direct gap, so the index there is the real part of a complex one, which we haven't tested and which can change fast with the wavelength. The mean index doesn't rise from 656 nm to 486, where it is 2.35 and 2.29, so it has no Abbe number.", "The mean indices, the absorption, its onsets and the efficiency are from n and k averaged over the three principal polarisations, whose permittivities are the eigenvalues of the complex tensor. The electronic permittivity is the mean of those eigenvalues in the static limit, and so needn't be the mean index squared. At 589 nm the three polarisations have indices of 1.67, 2.47 and 2.80, and coefficients 4πk/λ of 0.79, 1.3 and 52 per μm. The principal polarisations aren't all linear here, so their indices differ from those of linear ones, which give the birefringence. The onsets that are given for single polarisations are for linear ones, which needn't be these. Where the polarisations differ much, a real film or powder can be far from their mean, depending on its grains' size and orientation.", "Sunlight (AM1.5G) offers 22.1 mA/cm² above the band gap of 1.71 eV, of which a film 500 nm thick on a mirror, with no reflection at its front, absorbs 19.3 by direct transitions. With only the radiative loss of a perfect absorber with that gap, a film's efficiency would be 25.1%. That is as uncertain as the absorption near the edge.", "The shift exceeds the gap that it corrects, so the strength of the absorption near the edge is uncertain. Where that absorption is strong, the index is uncertain too, even at long wavelengths. In a magnet one shift for all transitions is crude, and those within an ion's own shell, which colour many such crystals, are missing. If p, d or f levels of Pt form a band edge, spin–orbit coupling mixes them, which can brighten a weak or forbidden transition, though not one that parity forbids, and can shrink the spread between polarisations.", "HSE06 can hold up moments and open a false gap in a compound of a 4d or 5d metal that is really a metal, as many ruthenates and molybdates are.", "The remaining notes are on the crystal's structure and ground state.", "Without a U, the gap in r²SCAN of a compound with moments on an open d shell can be several times too narrow."]}, "run_times": {"this_property": ["HSE06 single point with band energies (24 atoms, 24 k-points, bands at 4 k-points, spin-polarised): 62 s on 16 vCPUs (Intel Xeon).", "r²SCAN single point with independent-particle optics (24 atoms, 128 k-points, 64-point k-mesh for the optics, 172 bands, k·p interpolation between the k-points, spin-polarised): 43 s on 16 vCPUs (AMD EPYC).", "r²SCAN single point with independent-particle optics (24 atoms, 128 k-points, 1 k-point for the optics, 42 empty bands, spin-polarised): 26 s on 16 vCPUs (AMD EPYC).", "Together these used 35 vCPU-minutes."]}}